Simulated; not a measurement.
{"formula": "BaMgCr2O8", "space_group": "P-3m1", "property": "electronic permittivity and Born charges", "method": {"name": "HSE06 perturbation theory, with the ions held, on the structure from r²SCAN", "program": "dft", "known_error": "In our tests of HSE06 on 19 crystals without moments, the electronic permittivity was typically 2% from the measured one, and at worst 35% too low."}, "notes": ["The indices and the reflectance, at normal incidence, hold well below the gap and above the vibrations, and the polarisability is by Clausius and Mossotti's relation. A single permittivity is a mean over directions, and the single index and the reflectance follow from the mean electronic permittivity. The principal indices are listed lowest first, and the birefringence is their spread.", "Tensors have x along a and y in the plane of a and b, and a Born tensor is that of the atom at its site's listed position, with a row for each direction of the field. An element's sites are numbered in the structure's order.", "The structure's stability wasn't tested in HSE06.", "The remaining notes are on the crystal's structure and ground state.", "In a chromate or an alkali metal's vanadate, the gap in r²SCAN can be too wide, as four were by 15 to 23% in our tests."], "values": {"electronic_permittivity": 3.03, "refractive_index": 1.74, "principal_refractive_indices": [1.671, 1.775, 1.775], "birefringence": 0.103, "reflectance_below_the_gap": 0.073, "electronic_polarisability_Å3_per_formula_unit": 17.9, "electronic_permittivity_tensor": [[3.15, 0, 0], [0, 3.15, 0], [0, 0, 2.79]], "born_charges_e": [{"site": "Ba", "mean": 2.68, "tensor": [[2.9, 0, 0], [0, 2.9, 0], [0, 0, 2.24]]}, {"site": "Mg", "mean": 3.14, "tensor": [[3.15, 0, 0], [0, 3.15, 0], [0, 0, 3.11]]}, {"site": "Cr", "mean": 3.21, "tensor": [[3.44, 0, 0], [0, 3.44, 0], [0, 0, 2.75]]}, {"site": "O1", "mean": -1.18, "tensor": [[-0.71, 0, 0], [0, -0.71, 0], [0, 0, -2.13]]}, {"site": "O2", "mean": -1.65, "tensor": [[-2.55, 1.09, 0.53], [1.09, -1.29, -0.31], [0.51, -0.29, -1.1]]}]}, "structure": {"cell": {"a": 5.441, "c": 7.231}, "sites": [["Ba", "1a", 0, 0, 0], ["Mg", "1b", 0, 0, 0.5], ["Cr", "2d", "1/3", "2/3", 0.2488], ["O", "2d", "1/3", "2/3", 0.0237], ["O", "6i", 0.1681, 0.8319, 0.3195]], "relaxed_in": "r²SCAN", "starting_structure": "a calculated one from the Alexandria database"}, "ground_state": {"method": "r²SCAN", "program": "dft", "energy_above_hull_meV_per_atom": 5, "magnetic_order": "none"}, "run_times": {"this_property": ["HSE06 single point (12 atoms, 36 k-points): 17 s on 16 vCPUs (Intel Xeon).", "HSE06 DFPT permittivity and Born charges with their ground state (12 atoms, 36 k-points, further k-points of its own for the field's response): 48 s on 16 vCPUs (Intel Xeon).", "Together these used 17 vCPU-minutes."]}}